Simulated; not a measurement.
{"formula": "Ag3(PF6)F2", "space_group": "C222", "property": "band gap under pressure", "method": {"name": "r²SCAN+rVV10, from cells of slightly less and more volume with the shape and atoms relaxed, at 0 K", "program": "dft", "known_error": "In our tests of r²SCAN on nine mostly stiff crystals without moments, the gap's dE/d ln V was on average 1.0 eV from the measured one and its dE/dP 7 meV per GPa, though a soft crystal's error per GPa can be many times that."}, "notes": ["The remaining notes are on the crystal's structure and ground state.", "r²SCAN+rVV10 puts Cu's and Ag's filled d levels too high, so such a compound's gap is typically 1 to 2 eV too narrow, and can close."], "caution": "Some of these results are doubtful; see the notes after them.", "values": {"gap_slope_with_pressure_meV_per_GPa": -171, "gap_slope_with_log_volume_eV": 2.67, "least_direct_gap_slope_with_log_volume_eV": 2.67, "hydrostatic_bulk_modulus_GPa": 15.7}, "structure": {"cell": {"a": 5.476, "b": 7.433, "c": 8.818}, "sites": [["Ag", "2a", 0, 0, 0], ["Ag", "4k", 0.25, 0.25, 0.7929], ["P", "2d", 0, 0, 0.5], ["F", "4g", 0, 0.2865, 0], ["F", "4h", 0, 0.2149, 0.5], ["F", "8l", 0.2099, -0.0032, 0.6307]], "relaxed_in": "r²SCAN+rVV10", "starting_structure": "a calculated one from the Alexandria database"}, "ground_state": {"method": "r²SCAN+rVV10", "program": "dft", "energy_above_hull_meV_per_atom": 115, "band_gap_eV": 1.8, "magnetic_order": "none"}, "notes_on_the_results": {"notes": ["With 2% less and more volume (steps of 0.02 in ln V), and the shape and atoms relaxed, the pressure changes by +0.35 and −0.28 GPa, which is a bulk modulus of 15.7 GPa. Each 1% of volume changes a by 0.73%, b by 0.41% and c by −0.14%.", "The r²SCAN+rVV10 gap changes by −55 meV when squeezed and by +52 meV when stretched, so dE/d ln V is 2.67 eV and dE/dP is −170.9 meV per GPa.", "The gap stays direct, so the least direct gap has nearly the same slope.", "A small strain leads to a lower energy, so the structure may be unstable, and these results are for it with its symmetry kept.", "The remaining notes are on the crystal's structure and ground state.", "The crystal's relaxation moved far from the starting structure.", "The crystal's strongest bonds, judged by their lengths, formed layers before its relaxation, and now form a three-dimensional network."]}, "run_times": {"this_property": ["r²SCAN+rVV10 relaxation in a fixed cell, 8 runs (12 atoms, 256 k-points): from 13 s (1 step) to 38 s (5 steps) on 16 vCPUs (Intel Xeon), summing to 3.1 min.", "r²SCAN+rVV10 single point with band energies, 3 runs (12 atoms): from 15 s (48 k-points, bands at 34 k-points) to 18 s (75 k-points, bands at 35 k-points) on 4 vCPUs (Intel Xeon), summing to 50 s.", "Together these used 53 vCPU-minutes."]}}